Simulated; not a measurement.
{"formula": "La2Ir2Ga3", "space_group": "C2/m", "property": "optical response and colour of a metal", "method": {"name": "r²SCAN", "program": "dft", "known_error": "In our tests on 21 metals, its reflectance near 633 nm missed the measured one by 4 percentage points in the median, but by 19 to 28 in copper, TiN and AuAl₂, and in an earlier test by 38 in VN."}, "notes": ["The spectrum is that of independent particles, without local fields or spin–orbit coupling. The free electrons' damping isn't calculated, but taken as 0.1 eV. The transitions between bands are smeared by 0.1 eV, and their lifetimes, which would smooth peaks and dips, are left out.", "A reflectance is a flat surface's at normal incidence, and the colour is that of its mirror reflection in daylight. They and ε are means over polarisations. The film is free-standing and has that mean ε, and the sunlight is AM1.5G. The sphere is far smaller than the wavelength, and a value for a range is a mean over photon energy.", "r²SCAN misplaces the f levels of La, so the transitions from or to them are unreliable.", "The lowest plasmon is taken as the first energy at which ε₁ rises through zero with an ε₂ under 2, or under 5 if that zero is sharp. The strongest peak of energy loss can lie far higher. Over 8 eV ε₁ often grazes zero, so the plasmon can be many eV wide, and another zero could have counted. Its energy hasn't been tested against measurement."], "structure": {"cell": {"a": 10.711, "b": 4.149, "c": 7.318, "beta": 117.15}, "sites": [["La", "4i", 0.3581, 0, 0.2363], ["Ir", "4i", 0.3666, 0, 0.7973], ["Ga", "2a", 0, 0, 0], ["Ga", "4i", 0.1469, 0, 0.4372]], "relaxed_in": "r²SCAN", "starting_structure": "a calculated one from the Alexandria database"}, "values": {"unscreened_plasma_energy_of_free_electrons_eV": 4.07, "least_unscreened_plasma_energy_over_polarisations_eV": 3.18, "polarisation_of_plasmon_and_onset": "in the direction in which the crystal conducts best", "lowest_plasmon_eV": 13.51, "interband_onset_eV": null, "reflectance_percent": {"450 nm": 45, "550 nm": 48, "633 nm": 52, "650 nm": 52}, "permittivity_at_633_nm": {"ε1": -0.18, "ε2": 17}, "interband_ε2": {"0.5 eV": 44, "0.75 eV": 36, "1 eV": 31, "1.25 eV": 24, "1.5 eV": 19, "2 eV": 16, "3 eV": 15, "5 eV": 8.6}, "plasmonic_quality_−ε1/ε2_at_633_nm": 0.01, "colour_CIELAB": {"L*": 75, "a*": 2, "b*": 3, "C*": 4}, "sunlight_absorbed_by_an_opaque_piece_percent": 45, "daylight_through_a_10_nm_film_percent": 30, "width_of_hyperbolic_range_eV": 0.0, "absorption_of_a_small_sphere_in_water_um2_per_um3": {"400 to 700 nm": 15, "700 to 1350 nm": 6.1}, "mean_interband_ε2_from_800_to_2500_nm": 30}, "ground_state": {"method": "r²SCAN", "program": "dft", "energy_above_hull_meV_per_atom": 50, "magnetic_order": "none"}, "notes_on_the_results": {"notes": ["The free electrons' plasma energy is 4.07 eV (4.6 along b, 4.2 at 6° from c and 3.2 nearly perpendicular to the bc plane). The plasmon is given for light polarised in the direction in which the crystal conducts best. That polarisation's ε₁ first rises through zero at 2.75 eV, but with an ε₂ of 12 that is too damped to count as a plasmon. The lowest zero that is sharp, or has little loss, is the plasmon at 13.51 eV.", "For light polarised in the direction in which the crystal conducts best, the ε₂ of the transitions between bands is already over 1 at 0.3 eV, the lowest energy that is looked at, so no onset is given. A clear window, in which it stays under 1 just above the plasmon, is looked for only where the plasmon lies under 5 eV.", "At 633 nm, by axis, ε is −5.1 + 17i along b, 0.71 + 14i at 24° from a and 3.9 + 19i at 51° from c. Depending on the polarisation, the reflectance runs from 46 to 58%, a contrast of 12 points.", "The absorption of a small sphere of it in water has no strong, clear peak between 0.5 and 5 eV, but rises to 58 μm² per μm³ by 5 eV. The sphere's plasmon needs ε₁ near −3.5 and a small ε₂.", "From 0.54 eV to 2.74 eV, ε₁ is negative for one polarisation and positive for another, and that is the widest of several such stretches. But to count as hyperbolic it has to be larger in size than ε₂ in both, and no such range is 0.05 eV wide. Within that stretch it comes nearest at 1.56 eV, where ε is −9.6 + 22i along b and 8.3 + 19i at 58° from a."]}, "run_times": {"this_property": ["r²SCAN single point with independent-particle optics (7 atoms, 450 k-points, 125 bands, k·p interpolation between the k-points): 2.0 min on 4 vCPUs (AMD EPYC)."]}}